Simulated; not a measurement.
{"formula": "In5Sn4Bi", "space_group": "P4/mmm", "property": "optical response and colour of a metal", "method": {"name": "r²SCAN", "program": "dft", "known_error": "In our tests on 21 metals, its reflectance near 633 nm missed the measured one by 4 percentage points in the median, but by 19 to 28 in copper, TiN and AuAl₂, and in an earlier test by 38 in VN."}, "notes": ["The spectrum is that of independent particles, without local fields or spin–orbit coupling. The free electrons' damping isn't calculated, but taken as 0.1 eV. The transitions between bands are smeared by 0.1 eV, and their lifetimes, which would smooth peaks and dips, are left out.", "A reflectance is a flat surface's at normal incidence, and the colour is that of its mirror reflection in daylight. They and ε are means over polarisations. The film is free-standing and has that mean ε, and the sunlight is AM1.5G. The sphere is far smaller than the wavelength, and a value for a range is a mean over photon energy. The dip is the lowest clear local minimum from 390 to 750 nm, and its place is only rough.", "The lowest plasmon is taken as the first energy at which ε₁ rises through zero with an ε₂ under 2, or under 5 if that zero is sharp. The strongest peak of energy loss can lie far higher. Over 8 eV ε₁ often grazes zero, so the plasmon can be many eV wide, and another zero could have counted. Its energy hasn't been tested against measurement.", "The remaining notes are on the crystal's structure and ground state.", "r²SCAN puts grey tin, the reference for Sn, about 0.1 eV per atom too far below white tin, the metal (against the real difference in Mehl et al., arXiv:2010.07168). So a metal's formation energy can be about 0.1 eV too high for each Sn atom, as our fit to measured intermetallics also finds, with a wide scatter. That changes its energy above the hull only where elemental Sn is a competing phase."], "values": {"unscreened_plasma_energy_of_free_electrons_eV": 8.69, "least_unscreened_plasma_energy_over_polarisations_eV": 7.41, "polarisation_of_plasmon_and_onset": "across c", "lowest_plasmon_eV": 12.01, "interband_onset_eV": null, "reflectance_percent": {"450 nm": 85, "550 nm": 85, "633 nm": 82, "650 nm": 81}, "permittivity_at_633_nm": {"ε1": -35, "ε2": 31}, "dip_in_reflectance": {"wavelength_nm": 670, "reflectance_percent": 80}, "interband_ε2": {"0.5 eV": 83, "0.75 eV": 59, "1 eV": 49, "1.25 eV": 41, "1.5 eV": 35, "2 eV": 28, "3 eV": 7.8, "5 eV": 1.4}, "plasmonic_quality_−ε1/ε2_at_633_nm": 1.1, "colour_CIELAB": {"L*": 94, "a*": -1, "b*": -1, "C*": 1}, "sunlight_absorbed_by_an_opaque_piece_percent": 14, "daylight_through_a_10_nm_film_percent": 11, "width_of_hyperbolic_range_eV": 0.0, "absorption_of_a_small_sphere_in_water_um2_per_um3": {"400 to 700 nm": 4.9, "700 to 1350 nm": 1.6}, "mean_interband_ε2_from_800_to_2500_nm": 50}, "structure": {"cell": {"a": 3.554, "c": 21.617}, "sites": [["In", "1a", 0, 0, 0], ["In", "2g", 0, 0, 0.1969], ["In", "2g", 0, 0, 0.393], ["Sn", "2h", 0.5, 0.5, 0.0989], ["Sn", "2h", 0.5, 0.5, 0.2941], ["Bi", "1d", 0.5, 0.5, 0.5]], "relaxed_in": "r²SCAN", "starting_structure": "a calculated one from the Alexandria database"}, "ground_state": {"method": "r²SCAN", "program": "dft", "energy_above_hull_meV_per_atom": 130, "magnetic_order": "none"}, "notes_on_the_results": {"notes": ["The free electrons' plasma energy is 8.69 eV (9.3 across c and 7.4 along c). The plasmon is given for light polarised across c, where the crystal conducts best. With the transitions between bands, the lowest plasmon lies at 12.01 eV, where that polarisation's ε₁ rises through zero and ε₂, with the free electrons' part, is 0.22.", "For light polarised across c, the ε₂ of the transitions between bands is already over 1 at 0.3 eV, the lowest energy that is looked at, so no onset is given. A clear window, in which it stays under 1 just above the plasmon, is looked for only where the plasmon lies under 5 eV.", "At 633 nm, depending on the polarisation, it reflects 85% across c and 76% along c, a contrast of 9 points.", "The absorption of a small sphere of it in water has no strong, clear peak between 0.5 and 5 eV, but rises to 62 μm² per μm³ by 5 eV. The sphere's plasmon needs ε₁ near −3.5 and a small ε₂."]}, "run_times": {"this_property": ["r²SCAN single point with independent-particle optics (10 atoms, 242 k-points, 149 bands, k·p interpolation between the k-points): 3.0 min on 4 vCPUs (AMD EPYC)."]}}